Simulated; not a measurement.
{"formula": "Pb2VO(SeO3)3", "space_group": "P2_1/c", "property": "Bader charges", "method": {"name": "r²SCAN+U (U = 1 eV on V), with Bader's analysis of the density", "program": "our DFT code", "known_error": "In our tests on over 100 crystals, our DFT code's and VASP's mean charges of an element differed by 0.01 e in the median, and by about 0.3 e at most, in perchlorates, where our DFT code's match a calculation with all the electrons."}, "notes": ["Sites are numbered by element in the order of the structure's list, and are given only where an element's atoms differ by 0.05 e or more.", "A Bader charge is not an oxidation state: in a salt it's usually smaller, and in an alloy it also counts how the atoms share the space.", "Our own script averages the atoms' charges, and gives any maximum of the density on a bond between two like atoms of a non-metal or metalloid to those atoms.", "The values leave out spin–orbit coupling.", "The remaining notes are on the crystal's structure and ground state.", "r²SCAN+U can choose the wrong magnetic order, or give one to a crystal that really has none.", "A U can give moments to a compound with one d electron that really has none, as it does the metal SrVO₃, and VO₂, whose ions really pair."], "caution": "The crystal's structure or ground state is in some doubt; see the notes after the results.", "structure": {"cell": {"a": 5.195, "b": 16.151, "c": 12.417, "beta": 113.81}, "sites": [["Pb", "4e", 0.0663, 0.0078, 0.3164], ["Pb", "4e", 0.2977, 0.5876, 0.562], ["V", "4e", 0.3199, 0.6936, 0.0634], ["Se", "4e", 0.0365, 0.2089, 0.7906], ["Se", "4e", 0.3137, 0.1474, 0.5847], ["Se", "4e", 0.4018, 0.1259, 0.1557], ["O", "4e", 0.0069, 0.1147, 0.4692], ["O", "4e", 0.011, 0.1105, 0.8371], ["O", "4e", 0.1384, 0.7334, 0.4728], ["O", "4e", 0.1438, 0.0519, 0.095], ["O", "4e", 0.2517, 0.7461, 0.2007], ["O", "4e", 0.3174, 0.2428, 0.9102], ["O", "4e", 0.3197, 0.5706, 0.3445], ["O", "4e", 0.3556, 0.0719, 0.6839], ["O", "4e", 0.4327, 0.1176, 0.2976], ["O", "4e", 0.4317, 0.617, 0.9644]], "relaxed_in": "r²SCAN+U (U = 1 eV on V)", "starting_structure": "a calculated one from the Materials Project"}, "values": {"mean_charges_e": {"Pb": 1.51, "V": 2.17, "Se": 2.07, "O": -1.14}, "charges_of_unlike_sites_e": {"O1": -1.15, "O2": -1.16, "O3": -0.95, "O4": -1.17, "O5": -1.16, "O6": -1.16, "O7": -1.17, "O8": -1.16, "O9": -1.17, "O10": -1.15}, "mean_basin_volumes_Å3": {"Pb": 22.0, "V": 7.3, "Se": 14.5, "O": 14.3}}, "ground_state": {"method": "r²SCAN+U", "program": "our DFT code", "energy_above_hull_meV_per_atom": 0, "magnetic_order": "ferromagnetic", "kind_of_order_is_decided_in_this_method": false}, "notes_on_the_results": {"notes": ["The remaining notes are on the crystal's structure and ground state.", "The magnetic order is undecided, since the lowest states are too close to rank with confidence.", "The gap depends on the order: in r²SCAN+U and on the same k-points, another state, with opposed spins and no net moment, has a gap that is 0.05 eV wider."]}, "run_times": {"this_property": ["Our DFT code, r²SCAN+U single point with Bader charges (64 atoms, 48 k-points, spin-polarised): 2.5 min on 16 vCPUs (AMD EPYC)."]}}